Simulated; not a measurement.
{"formula": "LaRhSn2", "space_group": "Cmcm", "property": "dilute substitutional solute", "of": {"solute": "Ru"}, "method": {"name": "r²SCAN supercell, relaxed in a fixed cell and corrected for its strain", "program": "dft", "known_error": "In pure non-magnetic metals, plain r²SCAN missed 22 measured heats of solution by 0.13 eV on average and up to 0.5, 32 changes of volume by 0.6 Å³ and up to 3.8, with transition metals' the worst, and 18 bindings with a vacancy by 0.07 eV and up to 0.2, and all three heats at saturation were 0.3 to 0.7 eV too high; no compound was checked."}, "notes": ["One atom of Ru took the place of one of Rh or Sn or La in a supercell of 48 atoms that repeats every 10.3 Å, and the atoms were relaxed in the fixed cell. Each of four unlike sites was calculated.", "An element's sites are numbered in the order in which the structure lists them.", "The values leave out spin–orbit coupling."], "structure": {"cell": {"a": 4.576, "b": 18.861, "c": 4.618}, "sites": [["La", "4c", 0, 0.112, 0.25], ["Rh", "4c", 0, 0.3205, 0.25], ["Sn", "4c", 0, 0.4556, 0.25], ["Sn", "4c", 0, 0.7492, 0.25]], "relaxed_in": "r²SCAN", "starting_structure": "a calculated one from the Materials Project"}, "values": {"replaces": "Rh", "heat_of_solution_from_its_element_eV": 0.13, "chemical_potential_of_the_replaced_atom_for_that_heat_from_its_element_eV": -1.02, "heat_of_solution_at_saturation_eV": 0.17, "change_of_volume_Å3_per_solute_atom": 0.4}, "ground_state": {"method": "r²SCAN", "program": "dft", "energy_above_hull_meV_per_atom": 0, "magnetic_order": "none"}, "notes_on_the_results": {"notes": ["Its heat of solution on Rh is 0.13 eV, counted from hcp Ru (space group P6_3/mmc). That is for the growth of the host that favours the solute most, with a chemical potential, counted from the element at 0 K, of −1.02 eV for Rh, in equilibrium with solid La₂RhSn₄ (structure by analogy). The heat would be 1.29 eV on Sn1, 1.41 eV on Sn2 and 2.72 eV on La, in the growth that favours each. So those differences needn't be site preferences. The Ru prefers the site of Rh to that of Sn1 by 1.54 eV where the host is grown poorest in Rh, the site of Rh to that of Sn1 by 1.11 eV where it is poorest in Sn, and the site of Rh to that of Sn1 by 1.38 eV where it is poorest in La. At saturation the heat on Rh is 0.17 eV, with chemical potentials, counted from the elements at 0 K, of 0.00 eV for Ru and −0.99 eV for Rh, in equilibrium with elemental Ru and solid La₂RuSn₄ (structure by analogy). That heat depends on how stable solid La₂RuSn₄ really is, for which only a predicted structure was used. The higher the heat at saturation, the less dissolves.", "With the Ru on Rh, relaxing moves the nearest atoms: 5 Sn by under 0.01 Å. The Ru stays on the site, and as nearest neighbours has 5 Sn at 2.54 to 2.67 Å. By the cell's stress and the host's bulk modulus, each atom of Ru would swell the crystal by 0.4 Å³, or 2% of a mean atom's volume. The Ru has next to no moment.", "On Sn1 the Ru would change the volume by −12.0 Å³, has next to no moment, and has 1 Rh at 2.40 Å and 2 Sn at 2.66 Å. On Sn2 it would change the volume by −7.5 Å³, has a moment of 1.31 μB, and has 4 Rh at 2.55 Å. On La it would change the volume by −16.2 Å³, ends 1.10 Å off the site, has next to no moment, and has 6 Sn at 2.70 to 2.76 Å and 3 Rh at 2.93 to 3.14 Å.", "No site between the atoms was calculated. Each cell was relaxed again after the Ru had been pushed 0.3 Å off its place, so that no symmetry could hold it. That gained no more than 0.02 eV. A lower form may still have been missed. Zero-point motion and the entropy of vibrations are left out."]}, "run_times": {"this_property": ["Choice of a supercell: 3 s on 16 vCPUs (AMD EPYC).", "r²SCAN single point, 11 runs: from 29 s (8 atoms, 720 k-points) to 7.1 min (48 atoms, 120 k-points, spin-polarised) on 16 vCPUs (AMD EPYC), summing to 24 min.", "r²SCAN relaxation in a fixed cell, 13 runs (48 atoms, 18 k-points): from 47 s (4 steps) to 3.8 min (spin-polarised, 5 steps) on 16 vCPUs (AMD EPYC), summing to 19 min.", "Together these used 12 vCPU-hours.", "Its runs, timed or not, include those on the perfect crystal, but not any shared ones behind its elements' energies and its competing phases."]}}